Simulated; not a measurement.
{"formula": "CaPbHgO4", "space_group": "P2/m", "property": "Bader charges", "method": {"name": "r²SCAN, with Bader's analysis of the density", "program": "our DFT code", "known_error": "In our tests on over 100 crystals, our DFT code's and VASP's mean charges of an element differed by 0.01 e in the median, and by about 0.3 e at most, in perchlorates, where our DFT code's match a calculation with all the electrons."}, "notes": ["Sites are numbered by element in the order of the structure's list, and are given only where an element's atoms differ by 0.05 e or more.", "A Bader charge is not an oxidation state: in a salt it's usually smaller, and in an alloy it also counts how the atoms share the space.", "Our own script averages the atoms' charges, and gives any maximum of the density on a bond between two like atoms of a non-metal or metalloid to those atoms.", "The values leave out spin–orbit coupling."], "structure": {"cell": {"a": 5.778, "b": 3.385, "c": 10.013, "beta": 90.55}, "sites": [["Ca", "2m", 0.0643, 0, 0.6817], ["Pb", "1b", 0, 0.5, 0], ["Pb", "1h", 0.5, 0.5, 0.5], ["Hg", "2m", 0.437, 0, 0.1775], ["O", "2m", 0.2291, 0, 0.9465], ["O", "2m", 0.2553, 0, 0.4617], ["O", "2n", 0.1431, 0.5, 0.1981], ["O", "2n", 0.3521, 0.5, 0.6963]], "relaxed_in": "r²SCAN", "starting_structure": "a calculated one, made by putting other elements into a structure from the Materials Project or the Crystallography Open Database and relaxing it with the learned potential PET-OMat"}, "values": {"mean_charges_e": {"Ca": 1.59, "Pb": 2.08, "Hg": 1.04, "O": -1.18}, "charges_of_unlike_sites_e": {"O1": -1.12, "O2": -1.25, "O3": -1.16, "O4": -1.17}, "mean_basin_volumes_Å3": {"Ca": 11.8, "Pb": 14.0, "Hg": 18.2, "O": 13.5}}, "ground_state": {"method": "r²SCAN", "program": "our DFT code", "energy_above_hull_meV_per_atom": 37, "magnetic_order": "none"}, "notes_on_the_results": {"notes": ["The remaining notes are on the crystal's structure and ground state.", "At its size, the gap in r²SCAN is typically 20 to 40% too narrow, by our tests, and can be under half the real one."]}, "run_times": {"this_property": ["Our DFT code, r²SCAN single point with Bader charges (14 atoms, 192 k-points): 17 s on 4 vCPUs (AMD EPYC)."]}}